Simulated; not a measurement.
{"formula": "ZnCrO(PO4)", "space_group": "C2/c", "property": "relaxed structure and formation energy", "method": {"name": "r²SCAN+U (U = 1 eV on Cr)", "program": "dft", "known_error": "On oxides and halides with a U in our tests, it missed measured formation enthalpies by 0.03 eV per atom and volumes by 1% on average. Its competing phases and elements may have used one too. Put on one zero, their energies agreed within 0.13 meV per atom in nine of ten, but about one magnetic run in fifty ended in another state."}, "notes": ["A learned potential took the relaxation's first steps, and DFT finished it. No distortion of lower symmetry was looked for, except any that an order of spins or orbitals brings, so the crystal may be unstable against one.", "The hull is built from a list of measured and predicted phases of these elements, in the same method. Most of those were relaxed by a learned potential and then loosely by DFT, which in a few left the potential's cell as it was.", "The energies of the metals with a U, and of O₂, F₂ and Cl₂, each have a shift that is fitted to measured formation enthalpies.", "A label such as O1 counts that element's sites, in the structure's order.", "The formation energy is relative to hcp Zn, Cr's fitted energy, black P (measured enthalpies usually start from red P or else from white P, which lies higher) and O₂'s fitted energy.", "Its gap is called direct or indirect in the zone of the magnetic cell, which is twice as large as the crystal's primitive cell and folds its bands.", "In our tests on oxides, the gap in r²SCAN with a U missed measured ones by 0.5 eV on average, and was about as often too wide as too narrow.", "r²SCAN+U can choose the wrong magnetic order, or give one to a crystal that really has none."], "structure": {"cell": {"a": 7.211, "b": 7.954, "c": 7.12, "beta": 118.22}, "sites": [["Zn", "4e", 0, 0.3135, 0.25], ["Cr", "4a", 0, 0, 0], ["P", "4e", 0, 0.6479, 0.25], ["O", "4e", 0, 0.0842, 0.25], ["O", "8f", 0.0272, 0.2445, 0.5864], ["O", "8f", 0.1836, 0.4806, 0.8592]], "relaxed_in": "r²SCAN+U (U = 1 eV on Cr)", "before_relaxation": {"source": "a calculated one from the Materials Project", "space_group": "Cc", "cell": {"a": 7.314, "b": 8.062, "c": 7.255, "beta": 118.1}, "sites": [["Zn", "4a", 0, 0.1844, 0], ["Cr", "4a", 0.0067, 0.4999, 0.2645], ["P", "4a", 0.0087, 0.15, 0.5155], ["O", "4a", 0.0076, 0.4131, 0.0149], ["O", "4a", 0.0415, 0.2586, 0.3592], ["O", "4a", 0.189, 0.0206, 0.6249], ["O", "4a", 0.3247, 0.4762, 0.9013], ["O", "4a", 0.4769, 0.245, 0.1765]]}}, "values": {"formation_energy_eV_per_atom": -2.27, "energy_above_hull_meV_per_atom": 54, "band_gap_eV": 2.64, "gap_is_direct": false, "least_direct_gap_eV": 2.7, "density_g_per_cm3": 4.22, "volume_Å3_per_atom": 11.24, "magnetic_order": "antiferromagnetic", "kind_of_order_is_decided_in_this_method": true, "net_moment_μB_per_formula_unit": 0.0, "dimensions_of_bonding": 3, "is_polar": false, "nearest_neighbours_Å": {"P–O": 1.53, "Zn–O": 1.82, "Cr–O": 1.9}, "neighbours": {"Zn": "5 O (1 at 1.82, 2 at 2.02 and 2 at 2.37 Å)", "Cr": "6 O (2 at 1.90 and 4 at 2.02 Å) [CrO₆ octahedron, angles 84 to 96°]", "P": "4 O (2 at 1.53 and 2 at 1.56 Å)", "O1": "1 Zn at 1.82 Å and 2 Cr at 1.90 Å", "O2": "1 P at 1.53 Å, 1 Cr at 2.02 Å (P–O–Cr 138°) and 1 Zn at 2.37 Å", "O3": "1 P at 1.56 Å, 1 Zn at 2.02 Å and 1 Cr at 2.02 Å"}, "shortest_distances_of_other_pairs_Å": {"Zn–Cr": 3.06, "Cr–Cr": 3.56, "Zn–Zn": 3.81}, "lowest_mixture_of_other_formulas": [{"formula": "Zn3(PO4)2", "space_group": "C2/c", "share_of_atoms": 0.406, "formation_energy_eV_per_atom": -2.224, "structure_is_from": "the Materials Project"}, {"formula": "CrPO4", "space_group": "Imma", "share_of_atoms": 0.375, "formation_energy_eV_per_atom": -2.47, "structure_is_from": "the Materials Project"}, {"formula": "ZnCr2O4", "space_group": "Fd-3m", "share_of_atoms": 0.219, "formation_energy_eV_per_atom": -2.261, "structure_is_from": "the Materials Project"}], "energy_above_that_mixture_meV_per_atom": 54}, "notes_on_the_results": {"notes": ["The crystal's relaxation began in space group Cc with 16 atoms in the primitive cell, and ended within 0.03 Å of the higher symmetry of space group C2/c.", "Through its 5 O, Zn shares edges with 2 Cr and 1 P, and corners with 2 Cr and 2 P. Through its 6 O, Cr shares edges with 2 Zn, and corners with 2 Zn, 2 Cr (Cr–O–Cr 139°) and 4 P. Through its 4 O, P shares an edge with 1 Zn, and corners with 2 Zn and 4 Cr.", "Another structure of this formula, one from the Materials Project in space group Cc, is level with the crystal, and has nearly the same volume.", "Occupations of the d shells' natural orbitals, out of 1 for each spin, with U = 1 eV on Cr: Cr, majority 0.98 × 2, 0.97, 0.31, 0.23 and minority 0.26, 0.19, 0.13, 0.08, 0.07."]}, "run_times": {"relaxation_and_ground_state": ["The learned potential PET-OMat, first guess at the structure, which DFT may not use (16 atoms): 8 s on 4 vCPUs (Intel Xeon).", "r²SCAN+U single point, 6 runs (16 atoms): from 13 s (63 k-points, light settings) to 25 s (72 k-points, spin-polarised, light settings) on 4 vCPUs, summing to 2.1 min.", "r²SCAN+U single point, 7 runs (spin-polarised, light settings): from 10 s (16 atoms, 63 k-points) to 18 s (32 atoms, 36 k-points) on 16 vCPUs (AMD EPYC), summing to 1.8 min.", "r²SCAN+U relaxation, 2 runs (16 atoms, spin-polarised): 83 s (63 k-points, 13 steps) and 3.5 min (240 k-points, 2 steps) on 4 vCPUs (Intel Xeon).", "r²SCAN+U relaxation, 3 runs (spin-polarised): from 23 s (16 atoms, 243 k-points, 2 steps) to 47 s (32 atoms, 36 k-points, 9 steps) on 16 vCPUs (AMD EPYC), summing to 1.9 min.", "r²SCAN+U single point with band energies, 2 runs (32 atoms, 120 k-points, spin-polarised): 55 s (bands at 28 k-points) and 80 s (bands at 75 k-points) on 16 vCPUs (AMD EPYC).", "Together these used 2.1 vCPU-hours."]}}